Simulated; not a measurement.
{"material": "amorphous Hf₇₄Si₂₆ oxide", "family": "optical oxide films and glasses", "design": {"base": "Hf", "second": "Si", "second_percent": 26, "third": null, "third_percent": 0, "fourth": null, "fourth_percent": 0}, "nominal_atomic_percent": {"Hf": 24.67, "O": 66.67, "Si": 8.67}, "method": "One cell of this glass, which learned potentials quenched from the melt and DFT then relaxed. One cell's values scatter about the glass's. Springs kept the hot anions from pairing. So fast a quench leaves more disorder than a real glass has, and the composition may really crystallise or unmix. VASP then calculated the cells in r²SCAN+rVV10 at one k-point, without spin. A cell counts as relaxed if no force is over 0.15 eV/Å. A learned potential proposes how the ions follow a strain or a field, and directions in which it slides are pinned. That can leave one cell's modulus a fifth too high. The moduli are Voigt's averages, an upper bound. Neighbours are counted within 1.32 times the cation's usual distance to its three nearest anions, and their means are over the cations. The mean bond length averages each kind of bond's median. The formation energy is from the elements' crystals and molecules, whose runs had their own cutoff and k-meshes, with no correction. The electrons' responses are plain r²SCAN's. The spectrum is of independent electrons on a finer mesh, with the empty bands raised by HSE06's shift. Tauc's line is fitted where α is 30,000 to 200,000 per cm, and no gap is given where it ends well below the cells' lowest transitions. The index is at 633 nm, from ε∞ in a finite field, with that spectrum's dispersion.", "check_against_measurements": {"summary": "Against measurements on dense films and bulk glasses of oxides and oxynitrides, this method's mean error, and its root-mean-square error in a change, were: density 1% low and 5% (45 cases); Young's modulus 18% low and 21% (29 cases); index 1% high and 3% (34 cases); dielectric constant κ 3% low and 37% (76 cases); Tauc gap 13% low and 23% (31 cases, and 1 with no value). Over amorphous materials of all sorts, they were 1% high and 2% for 50 bond lengths, and 1% high and 13% for 53 coordination numbers. No formation energy or thermal conductivity was compared.", "properties": {"density": {"bar": "met", "least_change_taken_as_resolved": "12%"}, "Young's modulus": {"bar": "missed, with an error in a change of 21% (23% among films), against a bar of 11% and 64% for predicting no change", "least_change_taken_as_resolved": "26%"}, "refractive index": {"bar": "missed, with an error in a change of 4.1% among films, against a bar of 3.5% and 19% for predicting no change", "least_change_taken_as_resolved": "7%"}, "dielectric constant κ": {"bar": "missed, with an error in a change of 37% (45% among films), against a bar of 15% and 90% for predicting no change", "least_change_taken_as_resolved": "57%"}, "Tauc gap": {"bar": "missed, with an error in a change of 23%, against a bar of 9% and 39% for predicting no change", "least_change_taken_as_resolved": "26%"}, "mean bond length": {"bar": "missed, with an error in a change of 2.7% among films, against a bar of 2% and 22% for predicting no change", "least_change_taken_as_resolved": "4%"}, "mean coordination number": {"bar": "missed, with an error in a change of 13% (15% among films), against a bar of 10% and 69% for predicting no change", "least_change_taken_as_resolved": "17%"}}}, "atoms_in_the_cell": {"Hf": 25, "O": 68, "Si": 9}, "density_g_per_cm3": 7.301, "youngs_modulus_gpa": 115.875, "mean_coordination": 5.588, "mean_bond_length_angstrom": 2.005, "formation_energy_ev_per_atom": -3.498, "bulk_modulus_gpa": 97.077, "shear_modulus_gpa": 44.531, "failures": [], "structure_from_the_learned_potential": {"cubic_cell_side_angstrom": 10.971, "positions_angstrom": {"Hf": [[0.263, 8.176, 0.35], [9.55, 8.858, 8.463], [6.986, 4.123, 3.968], [2.904, 6.133, 2.544], [5.622, 7.385, 0.591], [0.989, 6.855, 5.725], [4.85, 7.161, 5.132], [3.443, 6.301, 8.293], [6.25, 8.066, 8.543], [4.347, 0.086, 8.854], [10.805, 5.163, 8.979], [10.646, 9.878, 5.314], [10.717, 5.191, 3.091], [2.135, 3.125, 2.107], [8.582, 6.19, 0.235], [10.582, 1.435, 8.099], [10.706, 1.578, 3.401], [1.748, 9.525, 7.79], [8.542, 7.264, 3.409], [1.582, 0.274, 10.492], [1.866, 9.308, 2.929], [7.203, 9.365, 5.49], [10.361, 2.716, 0.237], [2.691, 1.276, 6.371], [8.892, 10.868, 0.359]], "O": [[9.97, 7.116, 9.8], [1.432, 4.967, 1.722], [2.509, 3.423, 5.714], [3.459, 10.244, 3.427], [10.86, 8.297, 6.845], [7.68, 4.614, 5.834], [9.703, 0.85, 5.063], [5.856, 9.898, 8.985], [6.608, 3.404, 7.931], [3.31, 4.217, 3.502], [7.24, 10.663, 1.315], [3.483, 7.642, 3.768], [2.894, 9.815, 9.517], [0.572, 5.019, 6.803], [3.599, 1.074, 10.485], [1.025, 8.479, 4.558], [3.35, 5.786, 5.888], [8.48, 5.182, 3.194], [4.205, 4.492, 8.274], [10.867, 3.627, 4.596], [1.692, 7.613, 1.73], [10.065, 6.605, 4.584], [1.676, 1.808, 3.498], [1.534, 0.759, 8.427], [10.053, 4.747, 10.862], [2.392, 7.735, 7.148], [4.623, 7.273, 9.68], [1.397, 5.817, 4.086], [1.672, 5.966, 9.204], [3.502, 10.482, 7.187], [7.374, 0.26, 6.143], [1.394, 10.69, 6.047], [10.009, 6.734, 1.748], [7.295, 4.702, 0.046], [8.371, 2.262, 0.089], [4.263, 1.921, 7.797], [4.967, 3.517, 5.881], [10.022, 10.58, 7.376], [8.808, 2.417, 6.998], [10.632, 3.317, 2.188], [5.136, 9.124, 1.358], [6.732, 3.256, 2.129], [0.314, 10.545, 3.491], [5.878, 2.363, 10.722], [10.933, 3.163, 9.152], [7.82, 8.479, 7.219], [7.224, 7.285, 10.072], [0.436, 9.25, 9.472], [5.194, 7.124, 7.147], [4.884, 0.794, 1.692], [8.876, 9.129, 4.413], [7.673, 2.326, 4.504], [10.485, 0.824, 10.086], [9.996, 1.019, 1.642], [5.092, 9.316, 5.484], [1.359, 2.046, 0.518], [1.364, 9.935, 0.984], [6.04, 10.483, 3.599], [4.208, 0.973, 5.132], [5.273, 5.329, 4.333], [7.375, 7.158, 1.664], [0.692, 2.259, 6.606], [8.936, 4.879, 8.153], [8.483, 9.954, 9.599], [6.818, 7.536, 4.506], [9.752, 9.184, 0.98], [4.466, 6.101, 1.373], [3.814, 3.146, 1.138]], "Si": [[7.997, 3.957, 7.241], [3.831, 4.408, 5.06], [8.309, 1.472, 5.674], [5.042, 3.355, 7.516], [4.562, 1.893, 0.557], [5.808, 10.475, 1.952], [7.076, 3.179, 0.555], [4.617, 10.554, 4.474], [0.871, 3.698, 5.878]]}}, "structure_relaxed_by_dft": {"cubic_cell_side_angstrom": 10.969, "positions_angstrom": {"Hf": [[0.266, 8.176, 0.354], [9.553, 8.838, 8.454], [6.985, 4.125, 3.955], [2.895, 6.135, 2.551], [5.63, 7.379, 0.592], [1.011, 6.855, 5.727], [4.845, 7.166, 5.13], [3.452, 6.311, 8.284], [6.253, 8.044, 8.543], [4.358, 0.089, 8.851], [10.801, 5.158, 8.983], [10.646, 9.872, 5.318], [10.705, 5.188, 3.089], [2.128, 3.121, 2.114], [8.586, 6.19, 0.242], [10.57, 1.428, 8.109], [10.69, 1.578, 3.41], [1.746, 9.528, 7.791], [8.551, 7.285, 3.411], [1.589, 0.266, 10.485], [1.855, 9.309, 2.934], [7.195, 9.352, 5.502], [10.367, 2.711, 0.239], [2.678, 1.273, 6.365], [8.901, 10.863, 0.356]], "O": [[9.976, 7.109, 9.791], [1.43, 4.965, 1.725], [2.504, 3.429, 5.722], [3.451, 10.248, 3.433], [10.879, 8.296, 6.853], [7.664, 4.614, 5.827], [9.714, 0.845, 5.082], [5.866, 9.887, 8.943], [6.611, 3.399, 7.935], [3.297, 4.213, 3.504], [7.226, 10.677, 1.284], [3.459, 7.644, 3.782], [2.902, 9.818, 9.515], [0.563, 5.018, 6.8], [3.589, 1.075, 10.481], [1.008, 8.47, 4.549], [3.338, 5.789, 5.891], [8.478, 5.189, 3.193], [4.215, 4.504, 8.283], [10.837, 3.624, 4.605], [1.684, 7.607, 1.739], [10.065, 6.611, 4.578], [1.665, 1.813, 3.524], [1.518, 0.748, 8.423], [10.059, 4.745, 10.868], [2.42, 7.749, 7.135], [4.628, 7.269, 9.676], [1.39, 5.804, 4.089], [1.671, 5.983, 9.178], [3.495, 10.496, 7.19], [7.371, 0.26, 6.13], [1.401, 10.684, 6.034], [10.015, 6.726, 1.75], [7.296, 4.706, 0.049], [8.376, 2.265, 0.076], [4.261, 1.923, 7.804], [4.961, 3.52, 5.888], [10.042, 10.562, 7.366], [8.805, 2.417, 6.992], [10.647, 3.309, 2.193], [5.138, 9.117, 1.365], [6.736, 3.242, 2.123], [0.307, 10.548, 3.492], [5.872, 2.367, 10.706], [10.936, 3.157, 9.155], [7.825, 8.466, 7.226], [7.238, 7.288, 10.077], [0.445, 9.243, 9.473], [5.204, 7.113, 7.137], [4.878, 0.806, 1.689], [8.869, 9.133, 4.429], [7.716, 2.336, 4.477], [10.484, 0.819, 10.091], [9.99, 1.015, 1.643], [5.083, 9.314, 5.486], [1.357, 2.033, 0.525], [1.352, 9.928, 0.984], [6.037, 10.478, 3.595], [4.214, 0.981, 5.137], [5.262, 5.328, 4.327], [7.374, 7.156, 1.67], [0.685, 2.253, 6.612], [8.938, 4.875, 8.154], [8.506, 9.974, 9.573], [6.812, 7.537, 4.5], [9.728, 9.164, 0.986], [4.467, 6.107, 1.387], [3.805, 3.154, 1.132]], "Si": [[7.996, 3.955, 7.235], [3.826, 4.407, 5.059], [8.314, 1.473, 5.666], [5.039, 3.353, 7.524], [4.555, 1.902, 0.549], [5.803, 10.483, 1.946], [7.076, 3.174, 0.543], [4.615, 10.557, 4.477], [0.861, 3.693, 5.877]]}}, "run_times": ["melt and quench on the learned potential PET-MAD-S 1.6, 6 runs (99 to 102 atoms): 3,770 to 7,107 s each on 4 vCPUs (AMD EPYC, Intel Xeon).", "r²SCAN+rVV10 relaxation in VASP, 6 runs (99 to 102 atoms): 357 to 834 s each on 16 vCPUs (AMD EPYC, Intel Xeon).", "r²SCAN response to a field in VASP, 4 runs (99 to 102 atoms): 1,188 to 1,568 s each on 16 vCPUs (AMD EPYC, Intel Xeon).", "r²SCAN+rVV10 force constants in VASP, 4 runs (99 to 102 atoms): 499 to 598 s each on 16 vCPUs (AMD EPYC, Intel Xeon).", "r²SCAN+rVV10 elastic constants in VASP, 6 runs (99 to 102 atoms): 722 to 1,341 s each on 16 vCPUs (AMD EPYC, Intel Xeon).", "HSE06 levels in VASP, 4 runs (99 to 102 atoms): 224 to 333 s each on 16 vCPUs (AMD EPYC, Intel Xeon).", "r²SCAN optical spectrum in VASP, 4 runs (99 to 102 atoms): 424 to 1,072 s each on 16 vCPUs (AMD EPYC, Intel Xeon)."]}